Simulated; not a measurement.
{"formula": "Mg6Bi2PN", "space_group": "Fm-3m", "property": "band gap", "method": {"name": "HSE06, without phonons or spin–orbit coupling, but for the values that name the coupling", "program": "dft", "known_error": "In our tests on 56 compounds of Tl, Pb or Bi, HSE06 without spin–orbit coupling missed the measured gap by 0.5 eV on average, and was usually too wide."}, "notes": ["The change that spin–orbit coupling makes to the gap is from HSE06 made self-consistent with it.", "The gap with the coupling is the one to compare with measurement.", "In our tests on 16 gaps under 4 eV, HSE06 with the coupling was 0.2 eV narrower than measured on average, and it can be 1 eV narrower in an ionic crystal.", "The remaining notes are on the crystal's structure and ground state.", "The ground state's two gaps alone don't show whether spin–orbit coupling has inverted the bands."], "caution": "Some of these results are doubtful; see the notes after them.", "values": {"band_gap_eV": 0.97, "gap_type": "direct", "valence_top_at": "Γ", "conduction_bottom_at": "Γ", "least_direct_gap_eV": 0.97, "band_gap_with_spin_orbit_eV": 0.55, "least_direct_gap_with_spin_orbit_eV": 0.55}, "structure": {"cell": {"a": 9.273}, "sites": [["Mg", "24e", 0.27, 0, 0], ["Bi", "8c", 0.25, 0.25, 0.25], ["P", "4a", 0, 0, 0], ["N", "4b", 0.5, 0.5, 0.5]], "relaxed_in": "r²SCAN", "starting_structure": "a calculated one from the Materials Project"}, "ground_state": {"method": "r²SCAN", "program": "dft", "energy_above_hull_meV_per_atom": 35, "band_gap_eV": 0.92, "band_gap_with_spin_orbit_eV": 0.55, "magnetic_order": "none"}, "notes_on_the_results": {"notes": ["In so narrow a gap the coupling may have inverted the bands, which this calculation doesn't check."]}, "run_times": {"this_property": ["HSE06 single point with band energies (10 atoms, 4×4×4 k-mesh, bands at 1 k-point): 20 s on 16 vCPUs (AMD EPYC).", "HSE06+SOC single point (10 atoms, 4×4×4 k-mesh): 80 s on 16 vCPUs (AMD EPYC).", "Together these used 27 vCPU-minutes."]}}